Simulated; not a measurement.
{"formula": "Mn3Al10", "space_group": "P6_3/mmc", "property": "magnetic moments under pressure", "method": {"name": "r²SCAN, from cells of slightly less and more volume with the shape and atoms relaxed, at 0 K", "program": "dft", "known_error": "In our tests of r²SCAN on three strongly magnetic metals, the net moment's fall with pressure was within 12% of the measured one in two of them, but three times too small in YFe₂, and in 29 crystals whose d ln m/d ln V was 1 or more, another meta-GGA found no magnetic order in half, and typically differed by a factor of two in the rest."}, "notes": ["The remaining notes are on the crystal's structure and ground state.", "r²SCAN can give a metal moments that are too large, or that the real one lacks, and can choose the wrong order."], "values": {"log_moment_slope_with_log_volume": 1.7, "hydrostatic_bulk_modulus_GPa": 101}, "structure": {"cell": {"a": 7.517, "c": 7.863}, "sites": [["Mn", "6h", 0.1173, 0.2346, 0.25], ["Al", "2a", 0, 0, 0], ["Al", "6h", 0.4574, 0.9148, 0.25], ["Al", "12k", 0.2041, 0.4082, 0.5632]], "relaxed_in": "r²SCAN", "starting_structure": "a calculated one from the Materials Project"}, "ground_state": {"method": "r²SCAN", "program": "dft", "energy_above_hull_meV_per_atom": 0, "magnetic_order": "antiferromagnetic"}, "notes_on_the_results": {"notes": ["With 2% less and more volume (steps of 0.02 in ln V), and the shape and atoms relaxed, in the same magnetic order, the pressure changes by +2.12 and −1.93 GPa, which is a bulk modulus of 101 GPa. Each 1% of volume changes a by 0.29% and c by 0.43%.", "The integral of the spin density's size, which is 0.67 μB per atom, changes by −3.42% when squeezed and by +3.37% when stretched, so d ln m/d ln V is 1.70."]}, "run_times": {"this_property": ["r²SCAN relaxation in a fixed cell, 5 runs (26 atoms, 7×7×7 k-mesh, spin-polarised): from 2.0 min (2 steps) to 3.6 min (3 steps) on 16 vCPUs, summing to 13 min."]}}